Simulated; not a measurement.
{"step": "CH2CHC(O)CHC* → CHCHC(O)CHC* + H*", "face": "Ru(0001)", "about": "Part of a network of reactions for the thermal atomic layer deposition of Ru on itself. The slab was cut from the crystal at rev-vdW-DF2's lattice (a = 2.711, c = 4.276 Å), and is 6.4 Å thick, with its lowest 50% of atoms held. In rev-vdW-DF2's tests of this slab with Cl, CO and an adatom, a finer k-mesh than the energies' moved an energy of adsorption by up to 0.01 eV (0.5%), a wider cell (where the site was the same) by 0.01 eV (0.6%), and more held layers by 0.07 eV (3.3%), where the percentages are of those energies' mean size.", "method": "Plane-wave PAW DFT in our DFT code. rev-vdW-DF2 made the structures and vibrations, from starts that learned potentials proposed, and r²SCAN+rVV10, optB88-vdW and RPBE are single points on those structures. optB88-vdW is close kin to rev-vdW-DF2, so their agreement shows little, and RPBE has no dispersion, so it binds large fragments too weakly. A star marks what is adsorbed. Each fragment is alone in its cell on a clean face, where a film that grows is crowded and rough. Energies are electronic, with no zero-point energy unless they say so. The slab is Ru64, with its lowest 32 atoms held, in a cell of 1.02 nm² by 22.5 Å, with a dipole correction. Its k-mesh is 2×2 shifted for structures and 3×3 shifted for energies, which are extrapolated from a Gaussian smearing of 0.2 eV. Each energy had a search for lower electronic states. rev-vdW-DF2's also tested for a magnet, and the other methods have spin only where it found one. Wavenumbers are with the slab held still, so by the reduced mass the stretch of a bond to one of its atoms is too low, by up to about half where that atom is much the lighter. Reactants and products are each at their lowest found, and apart, from runs that aren't among those timed here. Atoms count as bonded within 1.22 times the sum of their covalent radii plus 0.1 Å, and hollows of different stacking aren't told apart.", "search": "The learned potential PET-MAD began 18 scans and 40 guesses with the bonds half made, and refined the lowest, which it also tried at 24 other places. Another learned potential climbed from 32 copies of the lowest tops. DFT tried 2 of the lowest paths, and a lower one may exist. Moves between sites and conformers are taken to be faster than the step. One calculator jumped between all these structures, which is the likely cause of any warning on its trajectory's energy.", "known_errors": ["Against 15 barriers of small molecules on Ru, Rh, Ir and NiAl, derived from measurements (three are those of functionals that match molecular beams, one of them RPBE), the mean absolute error was 0.41 eV (46% of the mean size) in rev-vdW-DF2, 0.50 (55%) in r²SCAN+rVV10, 0.35 (39%) in optB88-vdW and 0.16 (18%) in RPBE. On average rev-vdW-DF2 put the 7 from the gas 0.56 eV (77%) too low, the 5 splittings on the surface 0.29 eV (31%) too low and the 3 recombinations 0.28 eV (22%) too high. In rev-vdW-DF2, 29 differences between them of over 0.2 eV (0.87 on average) were 58% off, and 86% had the right sign. So rev-vdW-DF2 missed our pass mark (0.2 eV and 25%, with differences under 50% off and 85% right in sign). RPBE met it. Trends between faces are barely tested. No measured case had a halogen, a precursor or a large ligand, or was on Mo or a silicide.", "A random 162 steps were searched again on PET-MAD alone, about three times as hard and from another seed. In rev-vdW-DF2 its top was over 0.1 eV lower (about 14% of a typical barrier) in 24, and that much higher in 11. Only 10 of the lower ones were converged saddles that lead to the products, and those were at most 0.5 eV lower.", "As a test of the program alone, VASP made r²SCAN+rVV10 single points on the same structures for 1099 steps of smaller fragments without spin. Its barriers differed from our DFT code's by a mean 0.004 eV (0.6% of their mean size), and by at most 0.03."], "outcome": "The top is a saddle that was converged on DFT's forces, with a negative curvature along its mode. DFT relaxations from its two sides gave the structures before and after it. Those could stop at 0.05 eV/Å, so either may be a shelf and no true minimum.", "top_above_the_reactants_eV": {"rev-vdW-DF2": 0.43, "r²SCAN+rVV10": 0.43, "optB88-vdW": 0.53, "RPBE": 0.53, "range": "0.10 eV, 21% of their mean size (0.10 eV without RPBE)"}, "reaction_energy_eV": {"rev-vdW-DF2": -0.23, "r²SCAN+rVV10": -0.27, "optB88-vdW": -0.1, "RPBE": -0.13, "range": "0.17 eV, 93% of their mean size (0.17 eV without RPBE)", "signs": "agree"}, "rates": {"about": "By transition-state theory, at kT/h over the highest in free energy of the top and the two sides, with no tunnelling, diffusion or count of equivalent paths. Where two fragments meet, a constant is per site, and is to be multiplied by both coverages. The adsorbate's atoms vibrate harmonically on a rigid slab, with imaginary modes and those under 50 cm⁻¹ raised to that, which understates the entropy of what is loosely bound.", "°C": [200, 300, 400], "forward": {"rev-vdW-DF2_zero_point_change_to_the_top_eV": -0.16, "rev-vdW-DF2_prefactor_over_the_top_at_300_°C_per_s": "4.4e+12", "log10_rate_constant_per_s": {"rev-vdW-DF2": [9.7, 10.2, 10.6], "r²SCAN+rVV10": [9.7, 10.2, 10.6], "optB88-vdW": [8.6, 9.4, 9.9], "RPBE": [8.6, 9.4, 9.9], "range": [1.1, 0.8, 0.7], "range_without_RPBE": [1.1, 0.8, 0.7]}}, "backward": {"rev-vdW-DF2_zero_point_change_to_the_top_eV": 0.0, "rev-vdW-DF2_prefactor_over_the_top_at_300_°C_per_s": "1.1e+13", "log10_rate_constant_per_s": {"rev-vdW-DF2": [5.9, 7.2, 8.1], "r²SCAN+rVV10": [5.4, 6.8, 7.8], "optB88-vdW": [6.3, 7.5, 8.4], "RPBE": [5.9, 7.2, 8.1], "range": [0.9, 0.7, 0.6], "range_without_RPBE": [0.9, 0.7, 0.6]}}}, "in_rev-vdW-DF2": {"apart": {"CH2CHC(O)CHC*": "C to 3 Ru; C to 1 Ru (×4); O to 1 Ru", "CHCHC(O)CHC*": "C to 3 Ru (×2); C to 1 Ru (×3); O to 1 Ru; H to 1 Ru", "H*": "H to 3 Ru"}, "along_the_path": {"before": {"eV_against_the_top_on_the_structures_mesh": -0.39, "parting_C8–H9_Å": 1.13, "bonded": "C to 3 Ru; C to 1 Ru (×3); O to 1 Ru; C to 2 Ru"}, "top": {"eV_against_the_top_on_the_structures_mesh": 0.0, "parting_C8–H9_Å": 1.59, "bonded": "C to 3 Ru (×2); C to 1 Ru (×3); O to 1 Ru; H to 1 Ru"}, "after": {"eV_against_the_top_on_the_structures_mesh": -0.55, "parting_C8–H9_Å": 2.96, "bonded": "C to 3 Ru (×2); C to 1 Ru (×3); O to 1 Ru; H to 3 Ru"}}, "at_the_top": {"bonds_to_the_slab_Å": {"C1–Ru(s)": [2.02, 2.02, 2.08], "C2–Ru(s)": [2.15], "C4–Ru(s)": [2.44], "O5–Ru(s)": [2.05], "C6–Ru(s)": [2.19], "C8–Ru(s)": [2.09, 2.17, 2.52], "H9–Ru(s)": [1.67]}, "own_bonds_Å": {"C1–C2": 1.45, "C2–C4": 1.46, "C4–O5": 1.32, "C4–C6": 1.48, "C6–C8": 1.45}, "bader_charge_e": -1.27, "bader_charges_e": {"C1": -0.49, "C2": -0.1, "C4": 0.63, "O5": -1.03, "C6": -0.11, "C8": -0.31}, "work_function_eV": {"clean": 5.3, "with_it": 4.87}, "d_band_centre_of_the_bonded_atoms_when_clean_eV": -1.46, "largest_move_of_a_slab_atom_Å": 0.13, "wavenumbers_cm-1": "833i 166 185 259 326 359 425 438 461 466 504 526 552 606 667 775 791 837 894 1036 1119 1145 1164 1236 1276 1322 1799 2784 3033 3041", "structure_Å": "C1 0.00 0.00 1.27; C2 -0.02 1.20 2.08; H3 -0.91 1.49 2.65; C4 1.13 2.10 2.06; O5 2.36 1.62 2.06; C6 1.01 3.57 2.18; H7 1.73 4.04 2.85; C8 -0.06 4.38 1.64; H9 -1.55 3.82 1.78; H10 -0.16 5.37 2.15; Ru(s) -1.43 -0.79 0.09; Ru(s) 1.41 -0.80 0.08; Ru(s) -0.03 1.62 -0.03; Ru(s) 2.73 1.60 0.04; Ru(s) 1.36 3.97 0.06; Ru(s) -1.41 3.91 0.11; Ru(s) 0.00 6.31 0.02"}}, "run_times": ["a search for a fragment's poses with the learned potential PET-MAD (74 atoms): 328 s on 16 vCPUs (AMD EPYC).", "a search for a step's saddles with the learned potential PET-MAD (74 atoms): 256 s on 16 vCPUs (AMD EPYC).", "rev-vdW-DF2 search for a saddle and its ends in our DFT code, with the learned potential PET-MAD choosing the steps (74 atoms): 616 s on 16 vCPUs (AMD EPYC).", "rev-vdW-DF2 relaxation of a slab in our DFT code (64 atoms): 29 s on 16 vCPUs (AMD EPYC).", "rev-vdW-DF2 single point on a slab in our DFT code, with a search for lower electronic states, 3 runs (64 to 74 atoms): 16 to 382 s each on 16 vCPUs (AMD EPYC, Intel Xeon).", "r²SCAN+rVV10 single point on a slab in our DFT code, with a search for lower electronic states, 2 runs (64 to 74 atoms): 126 to 130 s each on 16 vCPUs (AMD EPYC).", "optB88-vdW single point on a slab in our DFT code, with a search for lower electronic states, 2 runs (64 to 74 atoms): 32 to 47 s each on 16 vCPUs (AMD EPYC).", "RPBE single point on a slab in our DFT code, with a search for lower electronic states, 2 runs (64 to 74 atoms): 24 to 52 s each on 16 vCPUs (AMD EPYC).", "searches for saddles and their ends with a learned potential, and not DFT (74 atoms): 12 s on one shared H100.", "rev-vdW-DF2 force constants of an adsorbate by finite differences in our DFT code, 2 runs (74 atoms): 365 to 573 s each on 16 vCPUs (AMD EPYC)."]}